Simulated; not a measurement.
{"series": "Permittivity and gap: perovskite SrZrO₃ with 1 M for Sr in 8 formula units, stress-free", "what_changes": "M", "about": "These values are gathered from the members' own records, and the series may have further members that aren't given here. A pair of members is compared in the methods that have both. The methods disagree on it if two put it in opposite orders, each by more than any stated margin, and it's otherwise too close to tell if one is within that margin. Signs are counted likewise. A percentage is null where the mean size is within the margin. Agreement between methods doesn't show that they're right.", "quantities": [{"quantity": "1000 over the mean static permittivity", "methods_and_checks": ["DFT in VASP at 0 K, in small ordered cells, from structures that the learned potential PET-MAD proposed. Each functional has its own relaxations. A ferroelectric cell's permittivity is that of one frozen domain. So a dopant or strain that makes it more polar can lower it here, and yet raise it at room temperature, by bringing the Curie point nearer. No such permittivity has a check against measurements. Of the checks against measurements that bear on such cells, r²SCAN+rVV10 passed 2 and missed 1, as the members' records say. It missed the check of changes with doping and alloying. A doped cell is one arrangement in one shape of cell, either of which can decide the sign of a change."], "members": [{"member": "Cd", "note": "By formal charges, its ions' shifts give a polarisation in µC/cm² of 2.3 in r²SCAN+rVV10, 2.8 in PBEsol and 2.8 in the LDA. Its own record lists a doubt.", "r²SCAN+rVV10": 28.1, "PBEsol": 26.3, "LDA": 30.4}, {"member": "Mg", "note": "By formal charges, its ions' shifts give a polarisation in µC/cm² of 15.3 in r²SCAN+rVV10, 15.9 in PBEsol and 15.9 in the LDA. Its own record lists a doubt.", "r²SCAN+rVV10": 32.7, "PBEsol": 30.5, "LDA": 33.9}, {"member": "Zn", "note": "By formal charges, its ions' shifts give a polarisation in µC/cm² of 14.5 in r²SCAN+rVV10, 15.3 in PBEsol and 15.6 in the LDA. Its own record lists a doubt.", "r²SCAN+rVV10": 32.9, "PBEsol": 30.8, "LDA": 34.5}], "agreement": {"margin": 0.5, "all methods": {"on_each_member's_sign": {"agree": 3, "disagree": 0}, "on_each_pair's_order": {"agree": 2, "disagree": 0, "too_close_to_tell": 1}}, "PBEsol against r²SCAN+rVV10": {"on_each_member's_sign": {"agree": 3, "disagree": 0}, "on_each_pair's_order": {"agree": 2, "disagree": 0, "too_close_to_tell": 1}, "mean_difference": -2.03, "mean_absolute_difference_as_percent_of_the_mean_size": 6.5, "mean_absolute_difference_in_changes_between_members_as_percent_of_their_mean_size": 8.3}, "LDA against r²SCAN+rVV10": {"on_each_member's_sign": {"agree": 3, "disagree": 0}, "on_each_pair's_order": {"agree": 2, "disagree": 0, "too_close_to_tell": 1}, "mean_difference": 1.7, "mean_absolute_difference_as_percent_of_the_mean_size": 5.4, "mean_absolute_difference_in_changes_between_members_as_percent_of_their_mean_size": 22.9}}}, {"quantity": "the permittivity between fields of ±1 MV/cm along the most polarisable axis", "methods_and_checks": ["DFT in VASP at 0 K, in small ordered cells, from structures that the learned potential PET-MAD proposed. Each functional has its own relaxations. For such cells it has no check against measurements. A doped cell is one arrangement in one shape of cell, either of which can decide the sign of a change."], "members": [{"member": "Cd", "note": "Its own record lists a doubt.", "r²SCAN+rVV10": 36.6, "PBEsol": 39.0, "LDA": 33.6}, {"member": "Mg", "note": "Its own record lists a doubt.", "r²SCAN+rVV10": 31.0, "PBEsol": 33.8, "LDA": 30.5}, {"member": "Zn", "note": "Its own record lists a doubt.", "r²SCAN+rVV10": 30.8, "PBEsol": 33.1, "LDA": 29.3}], "agreement": {"margin": 1.0, "all methods": {"on_each_member's_sign": {"agree": 3, "disagree": 0}, "on_each_pair's_order": {"agree": 2, "disagree": 0, "too_close_to_tell": 1}}, "PBEsol against r²SCAN+rVV10": {"on_each_member's_sign": {"agree": 3, "disagree": 0}, "on_each_pair's_order": {"agree": 2, "disagree": 0, "too_close_to_tell": 1}, "mean_difference": 2.5, "mean_absolute_difference_as_percent_of_the_mean_size": 7.6, "mean_absolute_difference_in_changes_between_members_as_percent_of_their_mean_size": 8.6}, "LDA against r²SCAN+rVV10": {"on_each_member's_sign": {"agree": 3, "disagree": 0}, "on_each_pair's_order": {"agree": 2, "disagree": 0, "too_close_to_tell": 1}, "mean_difference": -1.67, "mean_absolute_difference_as_percent_of_the_mean_size": 5.1, "mean_absolute_difference_in_changes_between_members_as_percent_of_their_mean_size": 43.1}}}, {"quantity": "the gap, in eV", "methods_and_checks": ["DFT in VASP at 0 K, in small ordered cells, from structures that the learned potential PET-MAD proposed. Each functional has its own relaxations, but for the hybrids and any G₀W₀, which are on the r²SCAN+rVV10 structures. Of the checks against measurements that bear on such cells, HSE06 passed 1 and missed none, as the members' records say. A doped cell is one arrangement in one shape of cell, either of which can decide the sign of a change."], "members": [{"member": "Cd", "note": "Its own record lists a doubt.", "r²SCAN+rVV10": 4.24, "PBEsol": 3.7, "LDA": 3.75, "HSE06": 5.29, "dielectric-dependent hybrid": 5.67}, {"member": "Mg", "note": "Its own record lists a doubt.", "r²SCAN+rVV10": 4.3, "PBEsol": 3.77, "LDA": 3.82, "HSE06": 5.37, "dielectric-dependent hybrid": 5.82}, {"member": "Zn", "note": "Its own record lists a doubt.", "r²SCAN+rVV10": 4.29, "PBEsol": 3.76, "LDA": 3.81, "HSE06": 5.36, "dielectric-dependent hybrid": 5.77}], "agreement": {"margin": 0.02, "all methods": {"on_each_member's_sign": {"agree": 3, "disagree": 0}, "on_each_pair's_order": {"agree": 2, "disagree": 0, "too_close_to_tell": 1}}, "PBEsol against r²SCAN+rVV10": {"on_each_member's_sign": {"agree": 3, "disagree": 0}, "on_each_pair's_order": {"agree": 2, "disagree": 0, "too_close_to_tell": 1}, "mean_difference": -0.533, "mean_absolute_difference_as_percent_of_the_mean_size": 12.5, "mean_absolute_difference_in_changes_between_members_as_percent_of_their_mean_size": 16.7}, "LDA against r²SCAN+rVV10": {"on_each_member's_sign": {"agree": 3, "disagree": 0}, "on_each_pair's_order": {"agree": 2, "disagree": 0, "too_close_to_tell": 1}, "mean_difference": -0.483, "mean_absolute_difference_as_percent_of_the_mean_size": 11.3, "mean_absolute_difference_in_changes_between_members_as_percent_of_their_mean_size": 16.7}, "HSE06 against r²SCAN+rVV10": {"on_each_member's_sign": {"agree": 3, "disagree": 0}, "on_each_pair's_order": {"agree": 2, "disagree": 0, "too_close_to_tell": 1}, "mean_difference": 1.06, "mean_absolute_difference_as_percent_of_the_mean_size": 24.9, "mean_absolute_difference_in_changes_between_members_as_percent_of_their_mean_size": 33.3}, "dielectric-dependent hybrid against r²SCAN+rVV10": {"on_each_member's_sign": {"agree": 3, "disagree": 0}, "on_each_pair's_order": {"agree": 2, "disagree": 0, "too_close_to_tell": 1}, "mean_difference": 1.48, "mean_absolute_difference_as_percent_of_the_mean_size": 34.5, "mean_absolute_difference_in_changes_between_members_as_percent_of_their_mean_size": 150.0}}}]}